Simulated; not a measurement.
{"formula": "KInSiS4", "space_group": "Cmcm", "property": "Bader charges", "method": {"name": "r²SCAN+rVV10, with Bader's analysis of the density", "program": "our DFT code", "known_error": "In our tests on over 100 crystals, our DFT code's and VASP's mean charges of an element differed by 0.01 e in the median, and by about 0.3 e at most, in perchlorates, where our DFT code's match a calculation with all the electrons."}, "notes": ["Sites are numbered by element in the order of the structure's list, and are given only where an element's atoms differ by 0.05 e or more.", "A Bader charge is not an oxidation state: in a salt it's usually smaller, and in an alloy it also counts how the atoms share the space.", "Our own script averages the atoms' charges, and gives any maximum of the density on a bond between two like atoms of a non-metal or metalloid to those atoms.", "The remaining notes are on the crystal's structure and ground state.", "The gap in r²SCAN+rVV10 is typically 20 to 30% too narrow, by our tests."], "values": {"mean_charges_e": {"K": 0.83, "In": 1.38, "Si": 2.71, "S": -1.23}, "charges_of_unlike_sites_e": {"S1": -1.2, "S2": -1.26}, "mean_basin_volumes_Å3": {"K": 20.9, "In": 19.8, "Si": 5.8, "S": 35.1}}, "structure": {"cell": {"a": 8.342, "b": 12.173, "c": 7.359}, "sites": [["K", "4a", 0, 0, 0], ["In", "4c", 0, 0.3738, 0.25], ["Si", "4c", 0, 0.6344, 0.25], ["S", "8f", 0, 0.2563, 0.5234], ["S", "8g", 0.2005, 0.5258, 0.25]], "relaxed_in": "r²SCAN+rVV10", "starting_structure": "a calculated one from the Alexandria database"}, "ground_state": {"method": "r²SCAN+rVV10", "program": "our DFT code", "energy_above_hull_meV_per_atom": 64, "magnetic_order": "none"}, "run_times": {"this_property": ["Our DFT code, r²SCAN+rVV10 single point with Bader charges (14 atoms, 5×5×5 k-mesh): 15 s on 16 vCPUs (Intel Xeon)."]}}